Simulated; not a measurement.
{"formula": "Mg6PtAu2", "space_group": "Immm", "property": "Mössbauer parameters", "of": {"nucleus": "197Au"}, "method": {"name": "r²SCAN", "program": "dft", "known_error": "Those of linear gold(I) were 11 to 38% too small, and those of square-planar gold(III) up to 1.9 mm/s off, most of all where the measured one is near zero."}, "notes": ["Spin–orbit coupling is left out, which can move the gradients at and beside Pt and Au. In our tests it moved some heavy elements' by next to nothing, and Bi's in Bi₂Se₃ by over half.", "The line was fitted to shifts from −1.47 to +2.45 mm/s, so one outside that range may be further off."], "caution": "Some of these results are doubtful; see the notes after them.", "structure": {"cell": {"a": 4.477, "b": 6.363, "c": 13.424}, "sites": [["Mg", "4g", 0, 0.2397, 0], ["Mg", "8l", 0, 0.2548, 0.3374], ["Pt", "2b", 0, 0.5, 0.5], ["Au", "4j", 0.5, 0, 0.3332]], "relaxed_in": "r²SCAN", "starting_structure": "a calculated one from the Alexandria database"}, "values": {"sites": {"Au": {"isomer_shift_mm_per_s": null, "quadrupole_splitting_mm_per_s": 0.13}}}, "ground_state": {"method": "r²SCAN", "program": "dft", "energy_above_hull_meV_per_atom": 72, "magnetic_order": "none"}, "notes_on_the_results": {"notes": ["The parameters are for atoms at rest. Velocities are for the γ ray of 77.3 keV. The splitting has the sign of eQVzz, for the ground level's tabulated quadrupole moment Q of +547 mb (Stone, IAEA, INDC(NDS)-0833, 2021).", "At Au the isomer shift comes out as +6.94 mm/s.", "At Au, a coarser mesh of k-points changes the quadrupole splitting by 0.06 mm/s.", "So its gradient, in 10²¹ V/m², isn't given as a value: Vzz = +1.15 along c and η = 0.40.", "By Löwdin's projections in the DFT code, Au's d orbitals hold 9.87 electrons, and dxy + dx²−y² − (dxz + dyz)/2 − dz² is 0.00, with z along the axis of Vzz. These counts move charge from anions to cations, so they compare only between sites with like neighbours, and to about 0.03 electron. A positive imbalance makes Vzz more positive, but uneven p orbitals, which aren't counted, often outweigh it.", "The isomer shift is against a source in Pt, from the density at the nucleus by a straight line that is fitted to the measured shifts of 12 sites. It misses those by nearly a fifth of their range, so the shift isn't given as a value.", "The remaining notes are on the crystal's structure and ground state.", "Another structure of this formula, one built by analogy with a form of Mg₆PtTl₂, in space group P-62m, lies 70 meV per atom below the crystal."]}, "run_times": {"this_property": ["r²SCAN single point with electric field gradients (9 atoms, 1,944 k-points): 2.2 min on 4 vCPUs (Intel Xeon).", "r²SCAN single point with electric field gradients on a coarser k-mesh as a check (9 atoms, 960 k-points): 40 s on 4 vCPUs (Intel Xeon).", "r²SCAN single point (9 atoms, 480 k-points): 20 s on 4 vCPUs (AMD EPYC).", "Together these used 13 vCPU-minutes."]}}